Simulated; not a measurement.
{"formula": "Nb2Se3", "space_group": "P3m1", "property": "plasma frequency and Fermi velocity", "method": {"name": "r²SCAN+rVV10", "program": "The DFT code and BoltzTraP2 26.3.1", "known_error": "In our tests on 28 metals, its plasma frequencies missed the measured ones by 13% in the median and were mostly too high, most of all in the magnets Fe and FeSn, at 1.7 and 2.6 times the measured."}, "notes": ["BoltzTraP2 interpolated the bands from 619 irreducible k-points. The sums over the Fermi surface are at 300 K, without spin–orbit coupling. The plasma frequency is Drude's, unscreened. All electrons are taken to have one mean free path λ, which isn't calculated. Correlations that make electrons heavier are left out.", "These are the figures of the magnetic order that is given, and can change much with that order."], "caution": "The crystal's structure or ground state is in some doubt; see the notes after the results.", "values": {"plasma_frequency_eV": 2.26, "rms_fermi_velocity_1e5_m_per_s": 2.92, "resistivity_times_mean_free_path_1e-16_ohm_m2": 35.2, "lowest_plasma_frequency_eV": 0.87, "highest_plasma_frequency_eV": 2.7, "resistivity_times_mean_free_path_along_best_axis_1e-16_ohm_m2": 25.3, "resistivity_times_mean_free_path_along_worst_axis_1e-16_ohm_m2": 161, "spin_polarisation_of_current_percent": 11}, "structure": {"cell": {"a": 3.438, "c": 9.92}, "sites": [["Nb", "1a", 0, 0, 0], ["Nb", "1a", 0, 0, 0.3508], ["Se", "1b", "1/3", "2/3", 0.1703], ["Se", "1b", "1/3", "2/3", 0.8311], ["Se", "1c", "2/3", "1/3", 0.5179]], "relaxed_in": "r²SCAN+rVV10", "starting_structure": "a calculated one from the Materials Project"}, "ground_state": {"method": "r²SCAN+rVV10", "program": "dft", "energy_above_hull_meV_per_atom": 94, "magnetic_order": "ferromagnetic", "kind_of_order_is_decided_in_this_method": false}, "notes_on_the_results": {"notes": ["The plasma frequency is 2.70 eV in the ab plane and 0.87 along c, with a root mean square of 2.26.", "The resistivity times λ is 25.3 × 10⁻¹⁶ Ω m² in the ab plane and 161 along c, with a harmonic mean of 35.2.", "The mean plasma frequency is 1.68 eV for the majority spin and 1.51 eV for the minority spin, which add in squares. In these sums the two spins have 0.33 and 0.14 states per eV and atom, with root-mean-square velocities of 2.59 and 3.60 × 10⁵ m/s. With one relaxation time, the current's spin polarisation is 11%, in favour of the majority spin.", "The remaining notes are on the crystal's structure and ground state.", "The crystal's relaxation moved far from the starting structure.", "Another structure of this formula, a measured one (COD 2107255) in space group P2_1/m, lies 65 meV per atom below the crystal.", "The magnetic order is undecided, since the lowest states are too close to rank with confidence. DFT often gives a metal weak moments that the real one lacks, so this one's may not be real."]}, "run_times": {"this_property": ["r²SCAN+rVV10 single point with band energies, 5 runs (5 atoms, 980 k-points, spin-polarised): from 10 s (bands at 320 k-points) to 36 s (bands at 619 k-points) on 16 vCPUs, summing to 1.8 min.", "BoltzTraP2, band interpolation and Boltzmann transport, 3 runs (5 atoms): from 5 s (6 bands, 99 irreducible k-points) to 8 s (8 bands, 619 irreducible k-points) on 4 vCPUs (AMD EPYC), summing to 19 s.", "Together these used 30 vCPU-minutes."]}}